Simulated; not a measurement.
{"material": "P4/nmm LaOBr(001) on Pm-3m FeCo(110)", "what": "A dielectric film's permittivity, and the inverse capacitance of its ideal interface, calculated in r²SCAN+rVV10", "check_against_measurements": "The interface capacitance from this method failed its check against measurements, so it is only an ideal, abrupt interface's and shouldn't be taken for a real device's. On six measured capacitors it did worse than guessing, being about 60 m²/F too low for two of amorphous Al₂O₃, for which sapphire stood in, and from 7 too low to 9 too high for the others. The permittivities were far better than guessing, but also missed the bars that were set beforehand: the static one through a few crystals with soft modes, and the electronic one narrowly.", "cell": {"method": "Both lattices are from r²SCAN+rVV10 in VASP, and the electrode is strained to fit the film. This is the pair's smallest fit, whose faces needn't be those that would grow. The learned potential PET-MAD, with D3's dispersion, relaxed 32 placings and chose the endings and how the two lie. The potential has no spin, so it held the electrode rigid, with stand-ins for any Fe or Co. r²SCAN+rVV10 in our DFT code then relaxed the stack to 0.01 eV/Å, within any symmetry that it nearly had, and with the electrode's last 3 Å held where that potential left it. In DFT the electrode started as a ferromagnet. It wasn't searched for unstable modes, and nothing tests whether the two would react.", "film": {"bulk_lattice_lengths_A": [4.143, 4.143, 7.401], "atoms": 60, "thickness_between_outer_atoms_A": 35.2, "plane_at_the_interface_before_relaxing": "2 Br"}, "electrode": {"bulk_lattice_lengths_A": [2.828, 2.828, 2.828], "atoms": 30, "thickness_between_outer_atoms_A": 8.1, "plane_at_the_interface_before_relaxing": "3 Fe and 3 Co", "strain_in_the_plane": "+3.6% and −2.3%"}, "shortest_distance_across": "2.63 Å, from the electrode's Fe to the film's Br"}, "definitions": "The permittivity is along the film's normal. For a film of thickness t, 1/C per area is t/(ε ε₀) plus this one interface's inverse capacitance, and a capacitor's other interface adds its own. t counts from where the film would begin if all its atoms had the density of its middle, and each Å by which that plane is moved into the film adds 11.29/ε m²/F. A negative value only means that the film acts thinner than t. The added oxide thickness is the same quantity in Å of SiO₂. The electrode's imperfect screening is included. A small part of that, the Fermi level's rise within its bands, was worked out from its levels outside the program. Here t counts from 1.53 Å above the electrode's highest atom. Our DFT code's own output counts t from the input's dielectric_boundary, midway between the two sides, and lacks that small part, so it prints another value.", "with_relaxed_ions": {"method": "r²SCAN+rVV10, on 6×3 k-points with 0.15 eV of Gaussian smearing. A charged sheet over the film draws in 3×10¹² electrons per cm², and the values come from a straight line through the potential's change in the film. The ions relax in its field, at 0 K, with the film free along its normal and in shear but clamped in its plane. Constant forces cancel those that the first relaxation left.", "program": "Our DFT code (PAW, 500 eV)", "known_error": "The permittivity was a median of 4% from measurements at room temperature, on 39 crystals, but four of the five measured above 30 came out 18 to 110% too high. The inverse capacitance failed its check, and in trials on about 40 stacks a thicker film, a tighter relaxation or an electrode's finer k-mesh moved it by up to 0.8 m²/F, but for one that then fell into another structure. Along one direction, this crystal's permittivity was 37% too high in a stack and 23% in the bulk.", "moment_of_the_cell_bohr_magnetons": 70.5, "errors_from_the_lines_bend_and_any_leak_alone": {"permittivity": 0.04, "inverse_capacitance_m2_per_F": 0.07}, "static_permittivity": 11.1, "inverse_interface_capacitance_m2_per_F": 0.0, "added_oxide_thickness_A": 0.0}, "with_frozen_ions": {"method": "r²SCAN+rVV10, on 6×3 k-points with 0.15 eV of Gaussian smearing. A charged sheet over the film draws in 3×10¹² electrons per cm², and the values come from a straight line through the potential's change in the film. The ions are frozen.", "program": "Our DFT code (PAW, 500 eV)", "known_error": "The permittivity was 5% too high on average, against 36 measured crystals. This inverse capacitance wasn't compared with measurements. A k-mesh twice as fine moved it by up to 0.3 m²/F on ten electrodes. VASP repeated it within 0.5 on five of the six stacks that had a value in both codes.", "moment_of_the_cell_bohr_magnetons": 70.5, "errors_from_the_lines_bend_and_any_leak_alone": {"permittivity": 0.002, "inverse_capacitance_m2_per_F": 0.03}, "electronic_permittivity": 4.27, "inverse_interface_capacitance_m2_per_F": -1.1, "added_oxide_thickness_A": -0.4}, "bulk_crystal": {"method": "The dielectric response of the film's bulk crystal in r²SCAN+rVV10, along the film's normal, at 0 K and in a fixed cell", "program": "our DFT code", "known_error": "Against measurements, the electronic value was 5% too high on average (41 crystals). The static one was a median of 5% off (43), but up to 60% too high where a mode is soft, and over three times too high in rutile.", "pressure_at_this_lattice_GPa": 0.1, "static_permittivity": 11.1, "electronic_permittivity": 4.27}, "structure": {"about": "As relaxed above. The first 60 atoms are the film's.", "cell_in_the_plane_A": [[4.143, 0.0], [0.0, 8.287]], "symbols": "Br La O O La Br Br La O O La Br Br La O O La Br Br La O O La Br Br La O O La Br Br La O O La Br Br La O O La Br Br La O O La Br Br La O O La Br Br La O O La Br Fe Co Fe Co Fe Co Fe Co Fe Co Fe Co Fe Co Fe Co Fe Co Fe Co Fe Co Fe Co Fe Co Fe Co Fe Co", "positions_A": "2.06 -0.07 51.74; -0.01 2.00 50.16; -0.01 -0.07 48.96; 2.06 2.00 48.96; 2.06 -0.07 47.77; -0.01 2.00 46.28; 2.06 -0.08 44.24; -0.01 2.00 42.74; -0.01 -0.08 41.55; 2.06 2.00 41.55; 2.06 -0.08 40.35; -0.01 1.99 38.86; 2.06 -0.08 36.82; -0.01 1.99 35.33; -0.01 -0.08 34.14; 2.06 1.99 34.14; 2.06 -0.08 32.94; -0.01 1.99 31.45; 2.06 -0.08 29.41; -0.01 1.99 27.92; -0.01 -0.09 26.72; 2.06 1.99 26.72; 2.06 -0.09 25.53; -0.01 1.98 24.04; 2.06 -0.09 22.00; -0.01 1.98 20.51; -0.01 8.19 19.31; 2.06 1.98 19.32; 2.06 -0.09 18.11; 4.14 1.97 16.71; 2.06 4.07 51.74; -0.01 6.14 50.16; -0.01 4.07 48.96; 2.06 6.14 48.96; 2.06 4.07 47.77; -0.01 6.14 46.28; 2.06 4.07 44.24; -0.01 6.14 42.74; -0.01 4.07 41.55; 2.06 6.14 41.55; 2.06 4.07 40.35; -0.01 6.14 38.86; 2.06 4.06 36.82; -0.01 6.13 35.33; -0.01 4.06 34.14; 2.06 6.13 34.14; 2.06 4.06 32.94; -0.01 6.13 31.45; 2.06 4.06 29.41; -0.01 6.13 27.92; -0.01 4.06 26.72; 2.06 6.13 26.72; 2.06 4.06 25.53; -0.01 6.13 24.04; 2.06 4.05 22.00; 4.14 6.12 20.51; -0.01 4.05 19.31; 2.06 6.12 19.30; 2.06 4.05 18.12; 4.14 6.12 16.59; 4.14 7.41 6.00; 2.06 0.50 6.00; 2.06 7.41 7.99; 4.14 0.50 7.99; 4.14 7.41 10.00; 2.06 0.50 9.98; 2.06 7.41 12.00; 4.14 0.51 12.00; 4.14 7.43 14.01; 2.06 0.50 13.89; 4.14 1.88 6.00; 2.06 3.26 6.00; 2.06 1.88 7.99; 4.14 3.26 7.99; 4.14 1.88 10.00; 2.06 3.26 9.98; 2.06 1.88 12.00; 4.14 3.26 12.00; 4.14 1.88 14.07; 2.06 3.27 13.89; 4.14 4.64 6.00; 2.06 6.03 6.00; 2.06 4.64 7.99; 4.14 6.03 7.99; 4.14 4.64 10.00; 2.06 6.03 9.99; 2.06 4.64 12.00; 4.14 6.03 11.99; 4.14 4.63 13.99; 2.06 6.03 13.87"}, "run_times": ["structure search with the learned potential PET-MAD and D3 (90 atoms): 113 s on 16 vCPUs (AMD EPYC).", "r²SCAN+rVV10 relaxation of the stack in our DFT code, with no result: 972 s on 16 vCPUs (AMD EPYC).", "r²SCAN+rVV10 relaxation of the stack in our DFT code (90 atoms): 905 s on 32 vCPUs (AMD EPYC).", "r²SCAN+rVV10 gating of the stack with frozen ions in our DFT code (90 atoms): 759 s on 32 vCPUs (AMD EPYC).", "r²SCAN+rVV10 gating of the stack with relaxed ions in our DFT code (90 atoms): 1,752 s on 60 vCPUs (AMD EPYC).", "r²SCAN+rVV10 dielectric response of the bulk crystal in our DFT code (6 atoms): 66 s on 16 vCPUs (Intel Xeon)."]}